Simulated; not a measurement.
{"formula": "Sr3Mn2TaO9", "space_group": "P-3m1", "property": "effective masses", "method": {"name": "r²SCAN+U without spin–orbit coupling or phonons, as the bare bands' conductivity masses, averaged over each edge's carriers at 300 K", "program": "The DFT code and BoltzTraP2 26.3.1", "known_error": "We have no test on magnets, whose masses depend strongly on the functional and the U."}, "notes": ["A carrier's mass is the harmonic mean over directions.", "The distance to the next band is the least at one k-point, among the states within 0.1 eV of the edge.", "The masses are averaged over magnetic domains.", "The moments are held in their order, which a real crystal may have lost at 300 K. Another order, even of nearly the same energy, can halve or double a heavy mass.", "These masses can depend strongly on the U, and with the same U two codes differed by a quarter in one of our tests. Real carriers in such a crystal may hop as small polarons, which are left out.", "The remaining notes are on the crystal's structure and ground state.", "In our tests on oxides, the gap in r²SCAN with a U missed measured ones by 0.5 eV on average, and was about as often too wide as too narrow.", "r²SCAN+U can choose the wrong magnetic order, or give one to a crystal that really has none."], "caution": "Some of these results are doubtful; see the notes after them.", "structure": {"cell": {"a": 5.527, "c": 6.793}, "sites": [["Sr", "1a", 0, 0, 0], ["Sr", "2d", "1/3", "2/3", 0.3197], ["Mn", "2d", "1/3", "2/3", 0.8409], ["Ta", "1b", 0, 0, 0.5], ["O", "3e", 0.5, 0, 0], ["O", "6i", 0.1676, 0.8324, 0.6683]], "relaxed_in": "r²SCAN+U (U = 1.7 eV on Mn)", "starting_structure": "a calculated one from the Alexandria database"}, "values": {"electron_mass_mₑ": 0.99, "electron_masses_by_direction_mₑ": {"in the ab plane": 0.89, "along c": 1.3}, "electron_density_of_states_mass_mₑ": 2.8, "effective_density_of_conduction_states_at_300_K_per_cm3": 1.2e+20, "distance_to_the_next_conduction_band_of_its_spin_eV": 0.15, "hole_mass_mₑ": 0.46, "hole_masses_by_direction_mₑ": {"in the ab plane": 0.49, "along c": 0.4}, "hole_density_of_states_mass_mₑ": 1.3, "effective_density_of_valence_states_at_300_K_per_cm3": 3.8e+19, "distance_to_the_next_valence_band_of_its_spin_eV": 1.02}, "ground_state": {"method": "r²SCAN+U", "program": "dft", "energy_above_hull_meV_per_atom": 0, "magnetic_order": "antiferromagnetic"}, "notes_on_the_results": {"notes": ["The gap of these bands, 0.87 eV, is well under HSE06's, 1.69, but HSE06 can overstate the gaps of such compounds, so either may be the nearer.", "The magnetic cell is twice as large as the crystal's primitive cell. That folds the bands, so the next band can be the same one, brought from another wavevector.", "The remaining notes are on the crystal's structure and ground state.", "In its magnetic order, a distortion strains the crystal by up to 2.6% and shifts atoms by up to 0.06 Å, which is averaged out in the structure that is given."]}, "run_times": {"this_property": ["r²SCAN+U single point with band energies, 7 runs (30 atoms, 120 k-points, spin-polarised): from 24 s (bands at 1 k-point) to 91 s (bands at 288 k-points) on 16 vCPUs (AMD EPYC), summing to 8.1 min.", "BoltzTraP2, band interpolation and Boltzmann transport (30 atoms, 6 bands, 823 irreducible k-points): 29 s on 4 vCPUs (AMD EPYC).", "Together these used 2.2 vCPU-hours."]}}